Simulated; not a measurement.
{"formula": "C26H32N2O8", "space_group": "P-1", "property": "band gap under pressure", "method": {"name": "r²SCAN+rVV10, from cells of slightly less and more volume with the shape and atoms relaxed, at 0 K", "program": "dft", "known_error": "In our tests of r²SCAN on nine mostly stiff crystals without moments, the gap's dE/d ln V was on average 1.0 eV from the measured one and its dE/dP 7 meV per GPa, though a soft crystal's error per GPa can be many times that."}, "notes": ["Its molecules, chains or layers are only weakly bound to one another, so the modulus, and any slope per GPa, is rough.", "The remaining notes are on the crystal's structure and ground state.", "In a crystal of molecules, the gap in r²SCAN+rVV10 was typically 35 to 45% narrower than by G₀W₀ in our tests."], "caution": "Some of these results are doubtful; see the notes after them.", "values": {"gap_slope_with_pressure_meV_per_GPa": -87.2, "gap_slope_with_log_volume_eV": 1.08, "least_direct_gap_slope_with_log_volume_eV": 0.99, "hydrostatic_bulk_modulus_GPa": 12.4}, "structure": {"cell": {"a": 5.894, "b": 9.002, "c": 11.298, "alpha": 102.04, "beta": 97.31, "gamma": 98.38}, "sites": [["C", "2i", 0.0297, 0.2441, 0.4651], ["C", "2i", 0.0652, 0.888, 0.6494], ["C", "2i", 0.1039, 0.381, 0.9547], ["C", "2i", 0.107, 0.5985, 0.1063], ["C", "2i", 0.1168, 0.7895, 0.7479], ["C", "2i", 0.1955, 0.6879, 0.5406], ["C", "2i", 0.1995, 0.6496, 0.6689], ["C", "2i", 0.2195, 0.2508, 0.904], ["C", "2i", 0.227, 0.7081, 0.2227], ["C", "2i", 0.2887, 0.8779, 0.8587], ["C", "2i", 0.2952, 0.9504, 0.6169], ["C", "2i", 0.3737, 0.8313, 0.5535], ["C", "2i", 0.4201, 0.606, 0.7226], ["H", "2i", 0.0456, 0.2492, 0.2221], ["H", "2i", 0.0489, 0.0303, 0.3236], ["H", "2i", 0.065, 0.1983, 0.5466], ["H", "2i", 0.0648, 0.5489, 0.6615], ["H", "2i", 0.1078, 0.7281, 0.2886], ["H", "2i", 0.1038, 0.141, 0.8937], ["H", "2i", 0.182, 0.3218, 0.4545], ["H", "2i", 0.2086, 0.5892, 0.4692], ["H", "2i", 0.2596, 0.2583, 0.8133], ["H", "2i", 0.2925, 0.8207, 0.2056], ["H", "2i", 0.3216, 0.9682, 0.0298], ["H", "2i", 0.3705, 0.6632, 0.2651], ["H", "2i", 0.3802, 0.2517, 0.9638], ["H", "2i", 0.3891, 0.0672, 0.6511], ["H", "2i", 0.4376, 0.4462, 0.1297], ["H", "2i", 0.4574, 0.1673, 0.4742], ["O", "2i", 0.1997, 0.9013, 0.9609], ["O", "2i", 0.4159, 0.413, 0.3308], ["O", "2i", 0.4084, 0.5815, 0.8335], ["O", "2i", 0.4934, 0.9272, 0.8552], ["N", "2i", 0.2056, 0.4798, 0.0597]], "relaxed_in": "r²SCAN+rVV10", "starting_structure": "a measured one from the Crystallography Open Database"}, "ground_state": {"method": "r²SCAN+rVV10", "program": "dft", "energy_above_hull_meV_per_atom": 170, "band_gap_eV": 3.29, "magnetic_order": "none"}, "notes_on_the_results": {"notes": ["With 2% less and more volume (steps of 0.02 in ln V), and the shape and atoms relaxed, the pressure changes by +0.27 and −0.23 GPa, which is a bulk modulus of 12.4 GPa. Each 1% of volume changes a by 0.46%, b by 0.30% and c by 0.26%, and the angles too.", "The r²SCAN+rVV10 gap changes by −22 meV when squeezed and by +21 meV when stretched, so dE/d ln V is 1.08 eV and dE/dP is −87.2 meV per GPa.", "The least direct gap changes by −20 meV when squeezed and by +19 meV when stretched, so its dE/d ln V is 0.99 eV and its dE/dP is −80.3 meV per GPa.", "A slope of under 1 eV in the volume is within the method's error, so even its sign is unsure.", "The remaining notes are on the crystal's structure and ground state.", "Its volume ends 9% smaller than in the measured structure from which it began. The calculation leaves out thermal and zero-point expansion."]}, "run_times": {"this_property": ["r²SCAN+rVV10 relaxation in a fixed cell, 11 runs (68 atoms, 72 k-points): from 37 s (1 step) to 4.5 min (11 steps) on 16 vCPUs (Intel Xeon), summing to 20 min.", "r²SCAN+rVV10 single point with band energies, 3 runs (68 atoms): from 15 s (16 k-points, bands at 38 k-points) to 41 s (16 k-points, bands at 82 k-points) on 16 vCPUs (Intel Xeon), summing to 94 s.", "Together these used 5.8 vCPU-hours."]}}